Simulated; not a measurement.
{"step": "Si–H → bare Si + H in a nearby bond", "site": "a dangling bond on Si, backed by three Si (a model of the Pb1 centre)", "place": "0.6 Å into the Si from interface 2, Si(001) under SiO₂", "stack": "SiO₂ on Si(001)", "series": ["H that leaves one passivated site, to end in a nearby bond (at H136, a dangling bond on Si, backed by three Si (a model of the Pb1 centre)) in a stack of SiO₂ on Si(001), by the charge", "the step X–H → bare X + H in a nearby bond (X is the site's own atom), at the dangling bonds in a stack of SiO₂ on Si(001)"], "model": "The clean cell has 258 atoms and is 12.2 × 12.2 Å in the plane. It repeats 18 Å of Si and 12 Å of amorphous SiO₂, with no vacuum. In the plane the Si has r²SCAN's lattice constant (a = 5.444 Å). The film is one small, fully bonded network of about 2.3 g/cm³, which stands in for the glass. The channel's atoms with one, two and three bonds to O number 2, 6 and 2 at interface 1, and 4, 5 and 2 at interface 2. The cell is one of 48 networks that were annealed by switching bonds under a model of springs, with six H atoms on chosen sorts of site. The learned potential PET-MAD relaxed the lowest, and r²SCAN chose among eight for a low energy, a clean gap, a small field in the channel and a usual density. The cell was aged until 47 anneals and pushes with PET-MAD proposed nothing that r²SCAN put 0.01 eV lower. r²SCAN then relaxed its atoms and its period. A real interface has many local structures, and this is only one.", "method": "Plane-wave PAW DFT in our DFT code, with waves that fade out about a cutoff of 510 eV and end at 561, the one k-point (¼, ¼, ¼) and 0.01 eV of Gaussian smearing. A model of springs sketched routes for this step, with its possible partners and the sides from which they meet. A learned potential followed those, and proposed 4 routes. The meta-GGA r²SCAN took a single point at each one's top, and relaxed the ends of each, with all atoms free in a fixed lattice. It ran a climbing-image nudged elastic band of five inner images on 3 of them, and the one with about the lowest top is given, with a preference for the named bonds and for low ends. The screened hybrid HSE06 then relaxed that route's ends and band again. The values in the double range-separated hybrid HISS are single points on HSE06's structures. The values in the GGA RPBE are single points on r²SCAN's structures. The periodic images of each stage's fitted dipole are removed by this study's own model of layered dielectrics. Every functional's start, top and end were solved with a search for lower electronic states. This is one step at one site of one model, and another mechanism can be lower. The energies have no vibrations, tunnelling or temperature.", "known_errors": "Against 10 measured activation energies of H₂'s reaction with dangling bonds and of the H's loss, with zero-point terms, HSE06 was 0.35 eV off on average (16% of their size). That missed our marks, but beat predicting no change between like cases. The others' mean misses were: HISS 0.36 eV (17%), r²SCAN 0.39 eV (18%). At the Si and Ge of a channel, its barriers counted from H₂ in the gas were on average 0.33 eV too low (21%), and its energies to free an H atom 0.48 eV too high (18%). Some of the measured barriers count from H₂ dissolved in the oxide, which could move that first error by 0.1 eV (6%) either way. Those are all in Si, SiGe, SiC or SiO₂, and no other material's, passivant's or step's energy was checked. In 162 cases drawn at random, a wider search from another seed found a top over 0.1 eV lower in r²SCAN for 11, by up to 1.05 eV (65% of its barrier). In 124 cases, VASP's r²SCAN barrier on the same structures differed by 0.01 eV on average (0.9%).", "conventions": "The reaction energy is the end's less the start's. Each is this route's own local minimum, with the reactants or the products side by side, and their lowest form can lie well under it. Atoms keep their numbers in the clean stack, but for added ones and the site's own H, which follow those, and z runs across the layers. Each near atom is given in one periodic image, so a bond may cross the cell's edge. An IAO charge is an atom's charge in our DFT code's intrinsic atomic orbitals.", "bonds_in_HSE06": {"broken": ["Si4–Si17", "Si7–H259"], "formed": ["Si4–H259", "Si17–H259"]}, "barrier_eV": {"HSE06": 2.64, "HISS": 2.91, "r²SCAN": 2.53, "RPBE": 2.42}, "reverse_barrier_eV": {"HSE06": 0.67, "HISS": 0.78, "r²SCAN": 0.65, "RPBE": 0.59}, "reaction_energy_eV": {"HSE06": 1.97, "HISS": 2.13, "r²SCAN": 1.88, "RPBE": 1.83}, "agreement_of_the_functionals": {"spread_of_the_barrier": "0.49 eV, or 19% of HSE06's barrier", "all_give_the_reaction_energy_one_sign": true}, "paths": {"HSE06": {"distance_along_it_angstrom": [0.0, 0.61, 1.28, 1.93, 2.57, 3.34, 4.04], "uncorrected_energy_eV": [0.0, 0.13, 0.73, 1.85, 2.64, 2.13, 1.97], "lengths_angstrom": {"Si4–Si17": [2.36, 2.35, 2.37, 2.41, 2.6, 3.01, 3.12], "Si4–H259": [4.09, 3.6, 2.93, 2.44, 1.92, 1.57, 1.57], "Si7–H259": [1.49, 1.49, 1.49, 1.55, 2.04, 2.7, 3.06], "Si17–H259": [3.17, 2.94, 2.46, 1.89, 1.59, 1.64, 1.68]}}, "r²SCAN": {"distance_along_it_angstrom": [0.0, 0.6, 1.3, 2.0, 2.6, 3.35, 4.04], "uncorrected_energy_eV": [0.0, 0.12, 0.72, 1.87, 2.53, 2.05, 1.88], "lengths_angstrom": {"Si4–Si17": [2.36, 2.36, 2.37, 2.42, 2.61, 3.01, 3.13], "Si4–H259": [4.1, 3.63, 2.94, 2.4, 1.9, 1.58, 1.57], "Si7–H259": [1.49, 1.49, 1.49, 1.58, 2.07, 2.7, 3.06], "Si17–H259": [3.18, 2.97, 2.46, 1.84, 1.6, 1.65, 1.68]}}}, "hydrogen's_vibrations_in_r²SCAN": {"moving_atoms_with_all_others_held": ["H259"], "harmonic_modes_per_cm": {"start": [614, 634, 2159], "top": ["767i", 729, 1654], "end": [620, 889, 1880]}, "zero_point_energy_to_add_eV": {"barrier": {"H": -0.064, "D": -0.045}, "reverse_barrier": {"H": -0.062, "D": -0.044}, "reaction_energy": {"H": -0.001, "D": -0.001}}}, "rates": {"about": "Estimates as (kT/h) exp(−barrier/kT), with any zero-point term above, and with no entropy or tunnelling. They are for atoms that already lie as at that end, so the supply of a reactant isn't in them. A barrier under 0.15 eV has none, nor has a path with no top between its ends, or an end that is held or that lies over a dip. The isotope ratio is from the harmonic partition functions of the modes above. An error of 0.1 eV is a factor of 18 at 125 °C, and of 6 at 400 °C.", "forward at 125 °C": {"log10_per_second": {"HSE06": -19.7, "HISS": -23.1, "r²SCAN": -18.3, "RPBE": -16.9}, "spread_in_decades": 6.2, "rate_over_that_with_D_for_every_moving_H": 2.0}, "forward at 400 °C": {"log10_per_second": {"HSE06": -6.1, "HISS": -8.2, "r²SCAN": -5.3, "RPBE": -4.5}, "spread_in_decades": 3.7, "rate_over_that_with_D_for_every_moving_H": 1.6}, "reverse at 125 °C": {"log10_per_second": {"HSE06": 5.2, "HISS": 3.8, "r²SCAN": 5.5, "RPBE": 6.2}, "spread_in_decades": 2.4, "rate_over_that_with_D_for_every_moving_H": 1.9}, "reverse at 400 °C": {"log10_per_second": {"HSE06": 8.6, "HISS": 7.8, "r²SCAN": 8.7, "RPBE": 9.2}, "spread_in_decades": 1.4, "rate_over_that_with_D_for_every_moving_H": 1.6}}, "electrons_in_HSE06": {"gap of Si, eV": 1.13, "start": {"iao_charges": {"H259": -0.06, "Si7": -0.01, "Si4": 1.08, "Si17": -0.1}}, "top": {"iao_charges": {"H259": 0.03, "Si7": -0.35, "Si4": 1.12, "Si17": 0.07}, "localised orbitals over the valence edge of Si": [{"eV": -0.1, "spin": "both", "filling": 1.0, "largest_shares": {"Si7": 0.39}}]}, "end": {"iao_charges": {"H259": -0.18, "Si7": -0.36, "Si4": 1.28, "Si17": 0.2}, "localised orbitals over the valence edge of Si": [{"eV": -0.13, "spin": "both", "filling": 1.0, "largest_shares": {"Si7": 0.41, "Si17": 0.07}}]}}, "ends_in_HSE06": {"start": [{"atom": "H259", "bonds_angstrom": {"Si7": 1.486}}, {"atom": "Si7", "bonds_angstrom": {"H259": 1.486, "Si17": 2.349, "Si16": 2.367, "Si8": 2.403}, "bond_angles_degrees": [108.0, 108.3, 109.2, 109.6, 110.8, 110.8]}, {"atom": "Si4", "bonds_angstrom": {"O257": 1.642, "O217": 1.65, "Si15": 2.323, "Si17": 2.359}, "bond_angles_degrees": [101.9, 103.9, 107.5, 112.3, 112.4, 118.0]}, {"atom": "Si17", "bonds_angstrom": {"Si28": 2.343, "Si7": 2.349, "Si4": 2.359, "Si23": 2.392}, "bond_angles_degrees": [102.0, 103.4, 109.5, 112.4, 114.8, 114.9]}], "end": [{"atom": "H259", "bonds_angstrom": {"Si4": 1.568, "Si17": 1.678}, "bond_angles_degrees": [148.2]}, {"atom": "Si7", "bonds_angstrom": {"Si17": 2.3, "Si16": 2.379, "Si8": 2.416}, "bond_angles_degrees": [90.0, 99.1, 101.5]}, {"atom": "Si4", "bonds_angstrom": {"H259": 1.568, "O257": 1.61, "O217": 1.623, "Si15": 2.295}, "bond_angles_degrees": [100.8, 103.4, 107.6, 109.6, 116.2, 117.5]}, {"atom": "Si17", "bonds_angstrom": {"H259": 1.678, "Si7": 2.3, "Si28": 2.332, "Si23": 2.387}, "bond_angles_degrees": [89.9, 99.4, 105.4, 111.6, 121.0, 121.1]}]}, "near_atoms_in_HSE06_angstrom": {"start": {"H259": [0.27, -1.98, -1.11], "Si17": [0.05, -0.08, 1.42], "Si4": [-0.77, 1.76, 0.19], "Si7": [1.06, -1.76, 0.13], "O217": [0.13, 2.3, -1.07], "O257": [-2.25, 1.22, -0.27], "O205": [1.52, 0.76, -2.57], "Si174": [1.52, 2.23, -1.91], "Si23": [-1.89, -0.77, 2.64], "Si8": [3.3, -1.07, -0.4], "Si28": [1.74, 0.53, 2.93], "O134": [3.79, 0.17, 0.49], "Si3": [-3.8, 0.76, 0.04], "O188": [2.79, 2.53, -0.96], "Si160": [2.52, -0.36, -3.14], "O235": [3.56, -0.73, -1.96], "Si15": [-1.25, 3.58, 1.55], "Si16": [1.14, -3.74, 1.43], "O191": [1.7, -1.7, -3.51], "O204": [-2.76, -3.07, -1.49], "O135": [4.36, -2.22, -0.01], "Si143": [-2.46, -2.98, -3.07], "Si37": [2.37, -1.37, 4.16], "O215": [-0.96, -3.48, -3.45], "O209": [2.39, -3.99, -2.29], "Si5": [-1.58, 5.4, 0.12], "O178": [-2.6, 4.88, -1.07]}, "top, those over 0.1 Å from the start": {"H259": [0.0, 0.0, 0.0], "Si17": [0.13, -0.27, 1.56], "Si7": [0.9, -1.83, -0.1], "Si8": [3.18, -1.09, -0.36], "O135": [4.26, -2.24, 0.0]}, "end, those over 0.1 Å from the start": {"H259": [0.07, 0.95, 0.72], "Si17": [0.21, -0.49, 1.57], "Si4": [-0.87, 2.01, 0.04], "Si7": [0.88, -1.87, -0.14], "O217": [0.03, 2.43, -1.24], "Si8": [3.17, -1.12, -0.36], "O188": [2.68, 2.55, -0.93]}}, "other_routes_in_r²SCAN": ["Its top lies 0.06 eV over the given one's.", "Its top lies 0.15 eV over the given one's."], "run_times": ["r²SCAN relaxation in our DFT code (258 atoms): 66 s on 16 vCPUs (AMD EPYC).", "r²SCAN single point with a search for lower states in our DFT code, 4 runs (258 atoms): 119 to 265 s each on 16 vCPUs (AMD EPYC, Intel Xeon).", "sketches of the reaction's routes from a model of springs: 6 s on 2 vCPUs (AMD EPYC).", "searches for saddles and their ends with a learned potential, and not DFT (258 atoms): 24 s on one shared H100.", "r²SCAN single point in our DFT code, 4 runs (258 atoms): 33 to 63 s each on 16 vCPUs (AMD EPYC, Intel Xeon).", "r²SCAN relaxation of a reaction's end in our DFT code, 8 runs (258 atoms): 45 to 151 s each on 16 vCPUs (AMD EPYC, Intel Xeon).", "r²SCAN elastic band in our DFT code, 3 runs (258 atoms): 776 to 1,033 s each on 16 vCPUs (AMD EPYC, Intel Xeon).", "HSE06 relaxation in our DFT code (258 atoms): 20 s on one H100.", "HSE06 single point with a search for lower states in our DFT code, 4 runs (258 atoms): 30 to 34 s each on one H200.", "HSE06 relaxation of a reaction's end in our DFT code, 2 runs (258 atoms): 13 to 17 s each on one H200.", "HSE06 elastic band in our DFT code (258 atoms): 67 s on one H200.", "HISS single point with a search for lower states in our DFT code, 4 runs (258 atoms): 46 to 60 s each on one H200.", "RPBE single point with a search for lower states in our DFT code, 4 runs (258 atoms): 65 to 110 s each on 16 vCPUs (AMD EPYC, Intel Xeon).", "r²SCAN displacements of hydrogen in our DFT code, 3 runs (258 atoms): 142 to 241 s each on 16 vCPUs (AMD EPYC, Intel Xeon)."]}